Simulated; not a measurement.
{"formula": "CaRhIO6", "space_group": "P-31c", "property": "effective masses", "method": {"name": "r²SCAN without spin–orbit coupling or phonons, as the bare bands' conductivity masses, averaged over each edge's carriers at 300 K", "program": "The DFT code and BoltzTraP2 26.3.1"}, "notes": ["A carrier's mass is the harmonic mean over directions.", "The distance to the next band is the least at one k-point, among the states within 0.1 eV of the edge.", "Spin–orbit coupling on its heavy atoms can change the masses markedly.", "Coordinates of k are in the reciprocal axes of the conventional cell.", "The remaining notes are on the crystal's structure and ground state.", "In our tests on compounds of Rh, Ir, Pd, Pt or Au with oxygen or a halogen, the gap in r²SCAN was typically 30 to 50% narrower than HSE06's, which may itself be too wide."], "caution": "Some of these results are doubtful; see the notes after them.", "values": {"electron_mass_mₑ": 1.2, "electron_masses_by_direction_mₑ": {"in the ab plane": 1.3, "along c": 0.98}, "electron_density_of_states_mass_mₑ": 1.1, "effective_density_of_conduction_states_at_300_K_per_cm3": 2.8e+19, "conduction_bottom_at": "Γ", "distance_to_the_next_conduction_band_eV": 0.46, "hole_mass_mₑ": 7.0, "hole_masses_by_direction_mₑ": {"in the ab plane": 5.3, "along c": 19}, "hole_density_of_states_mass_mₑ": 20, "effective_density_of_valence_states_at_300_K_per_cm3": 2.3e+21, "valence_top_at": "near k = (0.51, −0.01, 0.25)", "distance_to_the_next_valence_band_eV": 0.0}, "structure": {"cell": {"a": 5.179, "c": 9.995}, "sites": [["Ca", "2b", 0, 0, 0], ["Rh", "2c", "1/3", "2/3", 0.25], ["I", "2d", "2/3", "1/3", 0.25], ["O", "12i", 0.0169, 0.3721, 0.6436]], "relaxed_in": "r²SCAN", "starting_structure": "a calculated one from the Alexandria database"}, "ground_state": {"method": "r²SCAN", "program": "dft", "energy_above_hull_meV_per_atom": 0, "magnetic_order": "none"}, "notes_on_the_results": {"on_the_method": {"known_error": "We have no test on bands as narrow as its holes', whose masses depend strongly on the functional, and whose real carriers often hop as small polarons."}}, "run_times": {"this_property": ["r²SCAN single point with band energies, 2 runs (18 atoms, 48 k-points): 10 s (bands at 1 k-point) and 19 s (bands at 40 k-points) on 4 vCPUs (Intel Xeon).", "r²SCAN single point with band energies, 4 runs (18 atoms, 48 k-points): from 13 s (bands at 51 k-points) to 50 s (bands at 320 k-points) on 16 vCPUs (Intel Xeon), summing to 1.9 min.", "BoltzTraP2, band interpolation and Boltzmann transport (18 atoms, 8 bands, 262 irreducible k-points): 7 s on 4 vCPUs (AMD EPYC).", "Together these used 32 vCPU-minutes."]}}